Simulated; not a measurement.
{"formula": "SrCuZnAl", "space_group": "R3m", "property": "orbital make-up of the electronic states", "method": {"name": "r²SCAN, with Löwdin's projections of the states", "program": "our DFT code", "known_error": "In our tests on 61 crystals, our DFT code and VASP agreed within 0.05 eV on a centre and 1 point on a share nine times in ten, but another choice of orbitals often changes a share by 10 to 60% of itself, and typically moves a centre by 0.1 eV, or by 0.3 for an early metal's d and 0.7 for a metal's p."}, "notes": ["Our DFT code projects the states on free atoms' orbitals, made orthogonal by Löwdin's method, and our own script averages over energy, so counts and shares are approximate.", "A shell's centre is the mean energy of the middle 80% of its filled states, over all its element's atoms, and its marks are the means around their 10% and 90% points. Its count includes its share of the bonds, so a formally empty shell has one too.", "In our tests against measurement (in arXiv:1505.05245 and arXiv:2007.11150), r²SCAN put the d states of Zn and Cd 1.6 to 3.2 eV too high.", "Energies are from the Fermi level, and states are counted down to −12 eV, or −17 for Zn 3d and Al 3p. A shell may have gaps between its marks, so its centre is a mean and needn't be a level. Weight in a distant band can pull a mark far out, and the centre too.", "Densities of states are of both spins, and are converged to about 5%, except beside narrow peaks and in dips. Those at the Fermi level are averaged over about 0.1 eV, so beside a steep edge they take in its tail.", "The rest of the states lies in shells that aren't named, such as most elements' outer s, or in no orbital, as between the atoms. Most metals' empty p shells aren't projected on, so their neighbours' counts and shares take in part of that weight.", "The empty d shell of Sr is projected on for the shares, and not for the counts.", "The d shell of Sr is wide enough to take in part of the neighbours' states, so its weight at the Fermi level can be too high."], "structure": {"cell": {"a": 4.31, "c": 16.472}, "sites": [["Sr", "3a", 0, 0, 0], ["Cu", "3a", 0, 0, 0.1878], ["Zn", "3a", 0, 0, 0.8074], ["Al", "3a", 0, 0, 0.5099]], "relaxed_in": "r²SCAN", "starting_structure": "a calculated one from the Alexandria database"}, "values": {"filled_shells": {"Cu 3d": {"electrons_per_atom": 9.8, "centre_eV": -3.48, "lower_mark_eV": -4.1, "upper_mark_eV": -2.9}, "Zn 3d": {"electrons_per_atom": 10.0, "centre_eV": -7.75, "lower_mark_eV": -7.9, "upper_mark_eV": -7.5}, "Al 3p": {"electrons_per_atom": 3.4, "centre_eV": -2.55, "lower_mark_eV": -6.2, "upper_mark_eV": -0.5}}, "states_at_the_fermi_level_per_eV_per_atom": 0.39, "mean_states_per_eV_per_atom_in_ranges_from_the_fermi_level": {"−1.5 to 0 eV": 0.41, "−0.3 to 0 eV": 0.35, "0 to 0.3 eV": 0.52, "0 to 1.5 eV": 0.5}, "shares_at_the_fermi_level_percent": {"Sr 4d": 37, "Al 3p": 27, "Cu 3d": 4, "Zn 3d": 1, "the rest": 32}, "states_at_the_fermi_level_per_eV_per_atom_of_its_element": {"Sr 4d": 0.58, "Cu 3d": 0.067, "Zn 3d": 0.01, "Al 3p": 0.42}}, "ground_state": {"method": "r²SCAN", "program": "our DFT code", "energy_above_hull_meV_per_atom": 19, "magnetic_order": "none"}, "notes_on_the_results": {"notes": ["Within 1.5 eV of the Fermi level the density of states, per eV and atom and averaged over about 0.1 eV, is highest (0.68) at +0.90 eV. Within 1.5 eV of the Fermi level it is lowest (0.33) at −0.10 eV."]}, "run_times": {"this_property": ["Our DFT code, r²SCAN single point with density of states, 2 runs (4 atoms, 10×10×10 k-mesh, 18×18×18 k-mesh for the density of states): 20 to 22 s each on 16 vCPUs (AMD EPYC).", "Of these, the runs added for the analysis of the shells (methods run: r²SCAN) used 5.9 vCPU-minutes.", "Of these, the runs added for the analysis of the Fermi level (methods run: r²SCAN) used 5.3 vCPU-minutes.", "A calculation may also rest on runs that weren't added for it."]}}